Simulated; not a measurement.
{"molecule": "Sn(OH)(dmamp)", "what": "The cross section and rate for the ionisation of (1-dimethylamino-2-methyl-2-propoxo)(hydroxo)tin by electrons, with its polarisability, in the gas", "formula": "C6H15NO2Sn", "ligands": {"OH": "hydroxo", "dmamp": "1-dimethylamino-2-methyl-2-propoxo"}, "about": "Each species is calculated as one molecule in vacuum, in its lowest form found. Molecules are chosen to fill series, and some have never been made.", "series": ["The ions of M(OH)(dmamp), in the gas", "The ions of Sn(dmamp)X, in the gas", "The ions of Sn(OH)X, in the gas", "The ions of Sn(OH)₂₋ₙ(dmamp)ₙ, in the gas"], "method": {"structure": "The lowest form found of the neutral, a singlet, from starts that the learned potential OrbMol-v2 proposed. It was relaxed in ωB97X-D3(BJ), in PySCF.", "cross_section": "The binary-encounter-Bethe (BEB) model of Kim and Rudd (Phys. Rev. A 50, 3954), a formula with no fitted constant, on the binding and kinetic energies of Hartree–Fock orbitals from PySCF 2.15.1. Those are in def2-TZVP. The level with the largest share (90%) of the orbital that ωB97X-D3(BJ)'s ion lacks is moved to ωB97M-V's vertical ionisation energy, as is any that lies above that, and the others keep Hartree–Fock's energies, which are often too deep. The rates depend strongly on those levels, so they're rougher than the peak. It's the total over all the ions that a collision gives, but leaves out excitation followed by autoionisation. Orbitals of like energies are listed together. Atoms beyond Ne have that basis uncontracted, and SBKJC core potentials, after Huo and Kim (Chem. Phys. Lett. 319, 576). Ionisation from those cores is left out.", "on_G₀W₀'s_levels": "The same sum, on ωB97X-D3(BJ)'s orbitals in that basis, with their binding energies from PySCF's G₀W₀ (density-fitted, by analytic continuation), and with no level moved. Each estimates a band of the photoelectron spectrum, without spin–orbit coupling, though beyond about 20 eV a real band often breaks up into satellites. Levels that DFT puts deeper than 40 eV only keep DFT's energies, and are marked so. A level's make-up is Löwdin's, in the free atoms' orbitals.", "dipole_and_polarisability": "ωB97M-V without its VV10 term, in PySCF, with all electrons in x2c-TZVPPall and diffuse functions. The polarisability is the electronic part alone, from the dipole in small static fields."}, "checks_against_measurements": ["On 13 measured peak cross sections of main-group molecules (etchants, CO2 and halides of Si, Ga, Ge and Sn), BEB on Hartree–Fock's levels is off by a mean of 1.54 Å² (20.6%), and it misses the limits that were set beforehand (20% in values, 50% in their differences, and 85% of those with the right sign). Its mean signed error is -9.8%, and its largest is 3.71 Å². Its differences between related molecules are 38% off, and 10 of the 11 that are clearly not zero have the right sign. On those 13, BEB on G₀W₀'s levels is off by 22.7%, and misses the limits too. On 7 more (alcohols, oxides of nitrogen and C2H2), which are too few to judge, the two are off by 12.5% and 20.6%, or 16.1% and 19.5% with a rough value for SiMe4.", "The rates, and the cross sections away from the peak, aren't checked.", "On 240 measured photoelectron bands up to 20 eV, of 50 small closed-shell molecules with no metal (matched in order), G₀W₀ is off by a mean of 0.24 eV (1.6%) and at most 1.0 eV, which passes the limit of 3% that was set beforehand. On 58 measured first bands of closed shells, many with heavy atoms, G₀W₀ is off by a mean of 0.15 eV (1.3%) and at most 0.5 eV, which passes the limit of 3% that was set beforehand. Radicals' aren't checked.", "On 16 measured polarisabilities (of hydrides, halides, three metallocenes and OsO4), ωB97M-V is off by a mean of 0.31 Å³ (3.6%), which passes the limit of 6% that was set beforehand, as do its trends. It had no case like this one, so this counts as unchecked."], "vertical_ionisation_energy_eV": {"ωB97M-V": 8.29, "PBE0-D3(BJ)": 8.04, "r²SCAN-D4": 7.9, "B2GP-PLYP-D3(BJ)": 8.26}, "Hartree–Fock_orbitals_[binding_eV,kinetic_eV,electrons]": [[8.7, 24.4, 2, "moved to the ionisation energy"], [10.7, 53.7, 2], [11.2, 51.8, 2], [11.6, 44.0, 2], [12.4, 53.7, 2], [13.0, 39.0, 2], [13.4, 42.2, 4], [13.6, 32.0, 2], [14.3, 34.7, 2], [14.7, 34.9, 2], [14.8, 30.4, 2], [15.3, 31.6, 4], [15.9, 31.6, 2], [16.0, 35.9, 2], [16.3, 30.4, 2], [16.9, 39.6, 2], [18.0, 31.9, 4], [19.2, 29.1, 2], [20.2, 40.3, 2], [22.8, 38.6, 2], [25.0, 35.0, 2], [26.0, 37.2, 2], [26.7, 36.8, 2], [28.2, 41.4, 2], [34.1, 66.3, 2], [34.2, 59.0, 2], [35.3, 58.7, 2], [306.0, 436.0, 12], [424.8, 601.9, 2], [557.8, 794.5, 4]], "BEB_cross_section_Å²": {"10 eV": 0.424, "12 eV": 1.08, "15 eV": 2.96, "20 eV": 7.9, "30 eV": 15.7, "50 eV": 22.4, "70 eV": 24.1, "100 eV": 23.7, "200 eV": 19.1, "500 eV": 11.3, "1000 eV": 6.88}, "its_peak": {"eV": 78, "Å²": 24.2}, "BEB_rate_coefficient_for_Maxwellian_electrons_m³_per_s": {"kT = 2 eV": {"value": 6.5e-16, "with_the_methods'_highest_and_lowest_ionisation_energies": [6.5e-16, 7.8e-16]}, "kT = 3 eV": {"value": 4.7e-15, "with_the_methods'_highest_and_lowest_ionisation_energies": [4.7e-15, 5.2e-15]}, "kT = 5 eV": {"value": 3e-14, "with_the_methods'_highest_and_lowest_ionisation_energies": [3e-14, 3.1e-14]}, "kT = 10 eV": {"value": 1.6e-13, "with_the_methods'_highest_and_lowest_ionisation_energies": [1.6e-13, 1.6e-13]}}, "on_G₀W₀'s_levels": {"G₀W₀_levels_[binding_eV,kinetic_eV,electrons,make-up]": [[8.4, 31.7, 2, "30% Sn 5s, 29% O 2p"], [9.2, 57.5, 2, "71% O 2p, 20% C 2p"], [9.8, 55.8, 2, "58% O 2p"], [10.4, 53.6, 2, "67% O 2p"], [10.8, 46.8, 2, "46% O 2p"], [11.9, 38.6, 2, "45% C 2p, 21% O 2p"], [12.1, 38.4, 2, "48% C 2p, 24% H 1s"], [12.3, 45.1, 2, "39% O 2p, 35% C 2p"], [12.8, 31.7, 2, "55% C 2p, 38% H 1s"], [13.2, 35.2, 2, "35% C 2p, 26% H 1s"], [13.7, 32.0, 4, "53% C 2p, 32% H 1s"], [14.1, 33.4, 2, "55% C 2p, 26% H 1s"], [14.4, 31.7, 2, "56% C 2p, 31% H 1s"], [14.8, 33.8, 4, "50% C 2p, 26% H 1s"], [15.1, 30.2, 2, "60% C 2p, 22% H 1s"], [15.5, 37.7, 2, "35% O 2p, 28% C 2p"], [16.6, 32.9, 4, "48% C 2p"], [17.3, 28.5, 2, "35% C 2p, 23% N 2p"], [18.0, 41.0, 2, "31% C 2p, 20% H 1s"], [20.3, 39.5, 2, "32% H 1s, 26% C 2s"], [22.0, 35.8, 2, "47% C 2s, 32% H 1s"], [22.8, 38.2, 2, "45% C 2s, 25% H 1s"], [23.6, 37.9, 2, "46% C 2s, 30% H 1s"], [24.3, 43.3, 2, "47% C 2s"], [28.8, 60.1, 2, "35% O 2s, 20% N 2s"], [28.9, 71.9, 2, "74% O 2s"], [29.7, 51.8, 2, "25% C 2s, 24% N 2s"], [280.0, 435.5, 12, "99% C 1s", "DFT's"], [393.6, 601.4, 2, "100% N 1s", "DFT's"], [521.4, 793.9, 4, "100% O 1s", "DFT's"]], "BEB_cross_section_Å²": {"10 eV": 0.429, "12 eV": 1.51, "15 eV": 4.27, "20 eV": 10.3, "30 eV": 19.1, "50 eV": 26.3, "70 eV": 27.9, "100 eV": 27.2, "200 eV": 21.6, "500 eV": 12.7, "1000 eV": 7.7}, "its_peak": {"eV": 74, "Å²": 27.9}, "BEB_rate_coefficient_for_Maxwellian_electrons_m³_per_s": {"kT = 2 eV": 8.5e-16, "kT = 3 eV": 6.2e-15, "kT = 5 eV": 3.8e-14, "kT = 10 eV": 1.9e-13}, "agreement": "Its first level, at 8.43 eV, is 2% above ωB97M-V's vertical ionisation energy. Its peak is 15% above that on Hartree–Fock's levels, and its rate at kT = 3 eV is 33% above theirs."}, "in_ωB97M-V": {"dipole_moment_D": 3.7, "mean_polarisability_Å³": 19.5}, "atoms_in_ωB97X-D3(BJ)_Å": "Sn 0.000 0.000 0.000; O -1.738 -1.023 0.200; H -2.083 -1.357 -0.634; O 0.835 -0.591 1.729; C 0.094 -0.530 2.930; C 1.034 -0.078 4.057; C -0.458 -1.924 3.261; C -1.120 0.442 2.769; N -0.950 1.401 1.655; C -2.245 1.967 1.255; C 0.015 2.463 1.965; H 1.433 0.931 3.878; H 0.518 -0.079 5.031; H 1.887 -0.771 4.112; H -1.070 -1.907 4.180; H 0.377 -2.625 3.412; H -1.076 -2.281 2.425; H -1.315 0.993 3.707; H -2.012 -0.146 2.521; H -2.098 2.648 0.403; H -2.907 1.146 0.947; H -2.709 2.532 2.084; H 0.082 3.154 1.111; H -0.291 3.031 2.862; H 1.004 2.020 2.135", "run_times": ["ωB97X-D3(BJ) relaxations of a neutral species, with its vibrations, and its single points in four functionals and with spin–orbit coupling, and its ions at that structure, its Hartree–Fock orbitals and its dipole in small fields, in PySCF (25 atoms): 1,069 s on 16 vCPUs (AMD EPYC).", "ωB97X-D3(BJ) single points of a neutral and its cation, with the neutral's Hartree–Fock orbitals and G0W0 levels, in PySCF (25 atoms): 278 s on 16 vCPUs (Intel Xeon)."]}